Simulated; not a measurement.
{"formula": "LiGdF4", "space_group": "I4_1/a", "property": "relaxed structure and ground state", "method": {"name": "rVV10", "program": "VASP 6.6.1", "in_general": "The crystal is relaxed with density functional theory in VASP, a plane-wave PAW code, using rVV10, a nonlocal van der Waals functional, with spin. DFT starts from a learned potential's guess (PET-MAD or PET-OMat) where that lies near the starting structure, and from the starting structure too where the guess goes far. A few collinear magnetic orders are tried wherever a moment survives, and the relaxation keeps the starting symmetry unless such an order lowers it. All this is at 0 K, for perfectly ordered crystals, without zero-point energy, spin–orbit coupling or a Hubbard U. VASP gives the energies, forces and stresses, and our own optimiser moves the atoms and the cell, with the stress corrected for the finite cutoff."}, "caution": "Some of these results are doubtful; see the notes after them.", "values": {"volume_Å3_per_atom": 12.65, "density_g_per_cm3": 5.26, "formation_energy_eV_per_atom": -3.878, "band_gap_eV": 4.57, "least_direct_gap_eV": 4.92, "magnetic_order": "ferromagnetic", "net_spin_moment_μB_per_formula_unit": 7.0, "largest_atomic_spin_moment_μB": 6.82}, "structure": {"origin_choice": 2, "cell": {"a": 5.24, "c": 11.055}, "sites": [["Li", "4a", 0, 0.25, 0.125], ["Gd", "4b", 0, 0.25, 0.625], ["F", "16f", 0.16, 0.0265, 0.7947]], "relaxed_in": "rVV10", "starting_structure": "a calculated one, made by putting other elements into a structure from the Materials Project or the Crystallography Open Database and relaxing it with the learned potential PET-OMat", "before_relaxation": {"space_group": "I4_1/a", "origin_choice": 2, "cell": {"a": 5.285, "c": 11.048}, "sites": [["Li", "4a", 0, 0.25, 0.125], ["Gd", "4b", 0, 0.25, 0.625], ["F", "16f", 0.1624, 0.0298, 0.7948]]}}, "notes_on_the_results": {"notes": ["Relaxed LiGdF₄: space group I4_1/a, 12 atoms in the primitive cell, 12.65 Å³ per atom, 5.26 g/cm³", "Neighbours: Li has 4 F at 1.89 Å [LiF₄ tetrahedron, angles 103 to 124°]. Gd has 8 F (4 at 2.31 and 4 at 2.36 Å) [GdF₈ triangular dodecahedron]. F has 1 Li at 1.89 Å and 2 Gd at 2.31 and 2.36 Å. The shortest Li–Gd distance is 3.71 Å, Li–Li 3.81 Å and Gd–Gd 3.81 Å.", "Formation energy: −3.878 eV per atom, from bcc Li (space group Im-3m), hcp Gd (space group P6_3/mmc, antiferromagnetic in rVV10, unlike the real metal) and F₂ molecules.", "Magnetism: undecided, since the lowest states are too close to rank with confidence. One has opposed spins and no net moment, and the results here are for another, which is ferromagnetic, with a net moment of 7.00 μB per formula unit (μ₀M = 1.075 T). The moments within atomic spheres, whose radii are about 0.4 of each atom's shortest bond and so grow with it, are Gd 6.82 μB.", "No state is clearly lower than this one, of those found from six collinear starts. On the structure relaxed from parallel spins, rougher runs with fewer k-points give the states these energies in meV per Gd, by the share of Gd–Gd pairs that are opposed: half at 3.81 Å and all at 5.24 Å, −3.9; 3/4 at 3.81 Å and half at 5.24 Å, −3.7; 1/4 at 3.81 Å and half at 5.24 Å, −3.3; all at 3.81 Å and none at 5.24 Å, −0.8; parallel, 0. With the full k-points, and relaxed only where that promised a gain, the best other state lies 0.4 meV per Gd lower. That is within these runs' error, and here parallel spins are shown. The list leaves out further states, from −0.3 up.", "Band gap (rVV10): 4.57 eV, from the top of the valence bands at a point near k = (0.21, 0.22, 0.92) in the majority spin to the bottom of the conduction bands at a point near k = (0.44, 0.17, 0) in the other. The least direct gap within one spin is 4.92 eV, at the zone-boundary point k = (0, 0, 1). Here k is in the reciprocal axes of the conventional cell."]}, "run_times": {"this_calculation": ["VASP, rVV10 single point, 5 runs (12 atoms, spin-polarised): from 53 s (32 k-points, light settings) to 2.9 min (128 k-points) on 16 vCPUs (AMD EPYC), summing to 7.3 min.", "VASP, rVV10 single point, 6 runs (24 atoms, spin-polarised): from 2.2 min (16 k-points, light settings) to 9.6 min (60 k-points) on 32 vCPUs, summing to 34 min.", "The learned potential PET-OMat, finite-difference Hessian to precondition DFT's relaxation (12 atoms): 9 s on 4 vCPUs (AMD EPYC).", "VASP, rVV10 relaxation (12 atoms, 32 k-points, spin-polarised, 3 steps): 3.3 min on 16 vCPUs (AMD EPYC).", "VASP, rVV10 single point with band energies (12 atoms, 128 k-points, bands at 110 k-points, spin-polarised): 5.6 min on 16 vCPUs (Intel Xeon).", "Together these used 22 vCPU-hours."]}}